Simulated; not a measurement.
{"formula": "FeCo4Al5", "space_group": "P4/mmm", "property": "magnetic moments under pressure", "method": {"name": "r²SCAN, from cells of slightly less and more volume with the shape and atoms relaxed, at 0 K", "program": "dft", "known_error": "In our tests of r²SCAN on three strongly magnetic metals, the net moment's fall with pressure was within 12% of the measured one in two of them, but three times too small in YFe₂, and in 29 crystals whose d ln m/d ln V was 1 or more, another meta-GGA found no magnetic order in half, and typically differed by a factor of two in the rest."}, "notes": ["The remaining notes are on the crystal's structure and ground state.", "r²SCAN puts the magnetic metals Cr, Fe and Co too low in energy beside many of their compounds, so one that has been made can seem unstable, most of all where that element is among its competing phases.", "r²SCAN can give a metal moments that are too large, or that the real one lacks, and can choose the wrong order."], "structure": {"cell": {"a": 2.799, "c": 14.821}, "sites": [["Fe", "1a", 0, 0, 0], ["Co", "2g", 0, 0, 0.2074], ["Co", "2g", 0, 0, 0.4026], ["Al", "1d", 0.5, 0.5, 0.5], ["Al", "2h", 0.5, 0.5, 0.1091], ["Al", "2h", 0.5, 0.5, 0.3045]], "relaxed_in": "r²SCAN", "starting_structure": "a calculated one from the Open Quantum Materials Database"}, "values": {"log_moment_slope_with_log_volume": 3.18, "hydrostatic_bulk_modulus_GPa": 163}, "ground_state": {"method": "r²SCAN", "program": "dft", "energy_above_hull_meV_per_atom": 7, "magnetic_order": "antiferromagnetic"}, "notes_on_the_results": {"notes": ["With 2% less and more volume (steps of 0.02 in ln V), and the shape and atoms relaxed, in the same magnetic order, the pressure changes by +3.42 and −3.10 GPa, which is a bulk modulus of 163 GPa. Each 1% of volume changes a by 0.29% and c by 0.43%.", "The integral of the spin density's size, which is 0.51 μB per atom, changes by −6.26% when squeezed and by +6.46% when stretched, so d ln m/d ln V is 3.18."]}, "run_times": {"this_property": ["r²SCAN relaxation in a fixed cell, 5 runs (20 atoms, 392 k-points, spin-polarised): from 21 s (1 step) to 40 s (4 steps) on 16 vCPUs (AMD EPYC), summing to 2.3 min."]}}